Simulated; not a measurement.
{"material": "A free film of polar orthorhombic (Pca2₁) Hf0.5Zr0.5O2 with (111) faces, 6 layers of cations thick, at its crystal's own lattice, with 1 × (OH⁻ added on the polarisation's positive face and H⁺ added on its negative one) in the cell, doped with 1 × (1 Ge for Hf) in the cell", "series": ["A free film of Hf0.5Zr0.5O2, 6 layers of cations thick, with 4 in each, at its crystal's own lattice, doped with 1 × (1 Ge for Hf) in the cell. What changes is the phase and its face.", "A free film of a compound in the phase polar orthorhombic (Pca2₁) with (111) faces, 6 layers of cations thick, at its crystal's own lattice, with 1 × (OH⁻ added on the polarisation's positive face and H⁺ added on its negative one) in the cell, doped with 1 × (1 Ge for the host's cation) in the cell. What changes is the compound.", "A free film of polar orthorhombic (Pca2₁) Hf0.5Zr0.5O2 with (111) faces, 6 layers of cations thick, at its crystal's own lattice, with 1 × (OH⁻ added on the polarisation's positive face and H⁺ added on its negative one) in the cell, doped with 1 × (a dopant's neutral group) in the cell. What changes is the dopant."], "method": "Plane-wave PAW DFT in VASP 6.6.1, with static nuclei and a 600 eV cutoff, on a neutral periodic film of Zr12Hf11GeO49H2 with 14 Å of vacuum and a dipole correction. It was cut from the crystal's r²SCAN+rVV10 structure (indexed on a cell of 5.248, 5.039 and 5.061 Å at 90.0°, 90.2° and 90.0°), with a face of 7.142 × 7.275 Å at 60.9°. Hf and Zr fill alternate planes, which cross the film. Energies are on a 1×2 k-mesh that is shifted off Γ. Levels are on a 2×2 one with Γ, which can miss a band's edge, and so are HSE06's energies, as differences from r²SCAN+rVV10's. One-shot HSE06 is HSE06's energy and levels on r²SCAN+rVV10's orbitals, without self-consistency. There is no vibrational energy, substrate or electrode. The cell has 24 cation sites, 4 in each layer, so the dopants aren't dilute. At each depth the learned potential PET-MAD, with an electrostatic term of ours, searched their sites and surroundings, from the undoped film's r²SCAN+rVV10 structure. The dopants stay in the named layers of cations, or for an anion beside them, and anything that only balances their charge may lie about a layer further. The middle is only 2 layers under a face's, so it isn't the bulk. It is both central layers, which dopants may share, so the sign of the vacuum's step there can depend on which the search took. The faces' water and hydroxyls start as in the undoped film. Their protons may move, and their O may be replaced or taken, but they weren't otherwise searched again. A vacancy is the undoped film's site that ends empty, so one at an adsorbed water's or hydroxyl's place means that this has filled the vacancy in the lattice. A dopant may also take a Zr's place, and that Zr then takes a nearby Hf's in its layer. r²SCAN+rVV10 relaxed the lowest few, with every atom free and steps from PET-MAD, and the other functionals' values are single points on the lowest that keeps the phase, or failing that the lowest. For the solution energy the undoped film takes up 1 cation of rutile GeO2 and gives off 1 cation of monoclinic HfO2. By our own mark, a doped film keeps its phase if the bonds of the half of its cations that lie furthest from the dopants are, as vectors, within 0.16 Å of the undoped film's on average.", "known_errors": ["r²SCAN+rVV10's segregation energies, against 4 estimated from annealed surfaces (Y in ZrO2 and Al2O3, Ca in MgO and Mg in Al2O3): 143% off on average (our mark is 50%), and 3 are too large in size; 4 of 4 have the right sign. This missed our marks. Their trends across dopants, and the solution energies, are unchecked.", "The crystals' ionisation energies in HSE06, one-shot or self-consistent, against 9 from photoemission on oxides and GaN: 7% off on average (our mark is 10%), and 3 are too large in size; the changes between them are 71% off (mark 50%), and 24 of 27 go the right way. This missed our marks.", "A search with twice the effort, from another seed, found a lower form, by over 0.05 eV a cell, in 3 of 35 of the dopants' depths that keep their phase. The largest gain was 1.05 eV a cell, or 70% of their mean solution energy.", "With hydrogen on the faces, the levels depend on which of several nearly tied arrangements is lowest. In 33 of our first 94 watered films with several forms, those within 0.1 eV of each other differed by over 0.5 eV in the vacuum's step, and by up to 1.9 eV, or 30% of an ionisation energy.", "In PBEsol, Quantum ESPRESSO's energies for each area differ from VASP's by 1.1% on average, in 82 of our bare films.", "On average over the 306 of our bare Hf0.5Zr0.5O2 films that had both, one-shot HSE06 differs from self-consistent HSE06 by 0.2% in the energy for each area, +0.05 eV (+0.6%) in the ionisation energy and +0.13 eV (+2.4%) in the gap.", "A dopant's own empty level may be further off. One-shot gaps are wider than self-consistent ones by 10% in TiO2, 32% in CeO2, and within 5% of them in our other compounds that had both.", "A doped film often has several nearly tied forms, and which is lowest can change the vacuum's step by 1 eV, or as much as its whole size."], "doubts": ["Some of these results are doubtful; see the notes after them."], "thickness_at_the_crystal's_density_nm": 1.77, "the_polarisation's_positive_face": "bottom", "segregation_energy_eV_per_Ge": {"about": "The film's energy with the dopants there, over that with them in its middle.", "in the top layer": {"r²SCAN+rVV10": -0.648, "r²SCAN": -0.643, "PBEsol": -0.577, "LDA": -0.586, "one-shot HSE06": -0.653, "methods_agree_on_the_sign": "yes"}, "in the bottom layer": {"r²SCAN+rVV10": -0.747, "r²SCAN": -0.745, "PBEsol": -0.746, "LDA": -0.75, "one-shot HSE06": -0.808, "methods_agree_on_the_sign": "yes"}}, "about_the_edges": "Against the vacuum beside each face. The film's own edges are its last filled and first empty levels, wherever in the film they lie.", "the_undoped_film's_own_edges_eV": {"r²SCAN+rVV10": {"top": {"ionisation_energy": 5.94, "electron_affinity": 1.89}, "bottom": {"ionisation_energy": 6.58, "electron_affinity": 2.53}, "gap": 4.06}, "one-shot HSE06": {"top": {"ionisation_energy": 6.71, "electron_affinity": 1.41}, "bottom": {"ionisation_energy": 7.35, "electron_affinity": 2.05}, "gap": 5.3}}, "about_the_sites": "Coordinations are Hoppe's effective ones, with their weighted bond lengths, and charges are Bader's.", "with_the_dopants": {"in the top layer": {"search": "PET-MAD relaxed 400 starts, of which 0 left the phase, and r²SCAN+rVV10 relaxed 3. Of PET-MAD's starts, 4 came from the forms that like dopants or hosts take. The others ended +0.00 and +0.07 eV from this one.", "r²SCAN+rVV10_change_in_the_bonds_far_from_them_A": 0.0, "that_change_in_each_layer_from_the_top_A": [0.44, 0.14, 0.03, 0.01, 0.0, 0.0], "solution_energy_eV_per_Ge": {"r²SCAN+rVV10": 0.525, "r²SCAN": 0.473, "PBEsol": 0.445, "LDA": 0.544, "one-shot HSE06": 0.464, "methods_agree_on_the_sign": "yes"}, "change_from_the_undoped_film_in_the_top's_vacuum_over_the_bottom's_eV": {"r²SCAN+rVV10": 0.05, "r²SCAN": 0.05, "PBEsol": 0.03, "LDA": 0.03}, "the_film's_own_edges_eV": {"r²SCAN+rVV10": {"top": {"ionisation_energy": 5.99, "electron_affinity": 2.36}, "bottom": {"ionisation_energy": 6.58, "electron_affinity": 2.95}, "gap": 3.63}, "one-shot HSE06": {"top": {"ionisation_energy": 6.75, "electron_affinity": 1.91}, "bottom": {"ionisation_energy": 7.35, "electron_affinity": 2.5}, "gap": 4.84}}, "r²SCAN+rVV10_sites": [{"what": "Ge", "depth_under_the_top_layer_A": 0.38, "coordination": 4.9, "bond_A": 1.846, "bader_charge_e": 2.46}]}, "in the middle": {"search": "PET-MAD relaxed 175 starts, of which 0 left the phase, and r²SCAN+rVV10 relaxed 3. Of PET-MAD's starts, 1 came from the forms that like dopants or hosts take. The others ended +0.03 and +0.09 eV from this one.", "r²SCAN+rVV10_change_in_the_bonds_far_from_them_A": 0.01, "that_change_in_each_layer_from_the_top_A": [0.02, 0.08, 0.22, 0.08, 0.02, 0.01], "solution_energy_eV_per_Ge": {"r²SCAN+rVV10": 1.173, "r²SCAN": 1.116, "PBEsol": 1.021, "LDA": 1.13, "one-shot HSE06": 1.117, "methods_agree_on_the_sign": "yes"}, "change_from_the_undoped_film_in_the_top's_vacuum_over_the_bottom's_eV": {"r²SCAN+rVV10": -0.27, "r²SCAN": -0.27, "PBEsol": -0.26, "LDA": -0.26}, "the_film's_own_edges_eV": {"r²SCAN+rVV10": {"top": {"ionisation_energy": 5.68, "electron_affinity": 1.9}, "bottom": {"ionisation_energy": 6.59, "electron_affinity": 2.81}, "gap": 3.78}, "one-shot HSE06": {"top": {"ionisation_energy": 6.45, "electron_affinity": 1.46}, "bottom": {"ionisation_energy": 7.36, "electron_affinity": 2.37}, "gap": 4.99}}, "r²SCAN+rVV10_sites": [{"what": "Ge", "depth_under_the_top_layer_A": 5.65, "coordination": 5.4, "bond_A": 1.92, "bader_charge_e": 2.48}]}, "in the bottom layer": {"search": "PET-MAD relaxed 352 starts, of which 0 left the phase, and r²SCAN+rVV10 relaxed 3. Of PET-MAD's starts, 4 came from the forms that like dopants or hosts take. The others ended +0.00 and +0.02 eV from this one.", "r²SCAN+rVV10_change_in_the_bonds_far_from_them_A": 0.0, "that_change_in_each_layer_from_the_top_A": [0.0, 0.0, 0.01, 0.02, 0.08, 0.4], "solution_energy_eV_per_Ge": {"r²SCAN+rVV10": 0.425, "r²SCAN": 0.371, "PBEsol": 0.276, "LDA": 0.38, "one-shot HSE06": 0.309, "methods_agree_on_the_sign": "yes"}, "change_from_the_undoped_film_in_the_top's_vacuum_over_the_bottom's_eV": {"r²SCAN+rVV10": -1.13, "r²SCAN": -1.14, "PBEsol": -1.06, "LDA": -1.07}, "the_film's_own_edges_eV": {"r²SCAN+rVV10": {"top": {"ionisation_energy": 5.99, "electron_affinity": 1.89}, "bottom": {"ionisation_energy": 7.77, "electron_affinity": 3.66}, "gap": 4.1}, "one-shot HSE06": {"top": {"ionisation_energy": 6.8, "electron_affinity": 1.45}, "bottom": {"ionisation_energy": 8.57, "electron_affinity": 3.22}, "gap": 5.35}}, "r²SCAN+rVV10_sites": [{"what": "Ge", "depth_under_the_top_layer_A": 14.5, "coordination": 4.9, "bond_A": 1.868, "bader_charge_e": 2.43}]}}, "r²SCAN+rVV10_structure_with_the_dopants_in_the_bottom_layer": {"cell_A": [[7.142, 0.0, 0.0], [3.541, 6.355, 0.0], [0.0, 0.0, 32.7]], "fractional_positions": {"H": "0.6292 0.6312 0.7859; 0.3718 0.8256 0.2141", "O": "0.5866 0.5847 0.7620; 0.0798 0.2894 0.7508; 0.6520 0.1809 0.7442; 0.1392 0.6529 0.7424; 0.4815 0.9624 0.7290; 0.0148 0.0035 0.7054; 0.4751 0.5007 0.6950; 0.8492 0.5916 0.6932; 0.2726 0.2735 0.6696; 0.7417 0.9715 0.6602; 0.3306 0.8619 0.6569; 0.8190 0.3106 0.6530; 0.1426 0.6584 0.6370; 0.6747 0.6798 0.6150; 0.1378 0.1790 0.6056; 0.5188 0.2698 0.6023; 0.9268 0.9567 0.5790; 0.3959 0.6612 0.5708; 0.9917 0.5441 0.5676; 0.4787 0.9947 0.5625; 0.8022 0.3411 0.5470; 0.3355 0.3617 0.5249; 0.7962 0.8583 0.5151; 0.1750 0.9556 0.5123; 0.5850 0.6380 0.4891; 0.0522 0.3493 0.4807; 0.6522 0.2262 0.4772; 0.1391 0.6772 0.4724; 0.4600 0.0247 0.4577; 0.9969 0.0463 0.4356; 0.4555 0.5399 0.4244; 0.8286 0.6427 0.4213; 0.2416 0.3195 0.3986; 0.7085 0.0359 0.3923; 0.3189 0.9070 0.3874; 0.7979 0.3625 0.3822; 0.1155 0.7117 0.3703; 0.6559 0.7168 0.3412; 0.1144 0.2238 0.3340; 0.4840 0.3246 0.3306; 0.8778 0.0132 0.3155; 0.3312 0.7153 0.3005; 0.0043 0.5918 0.2953; 0.4591 0.0331 0.2937; 0.7779 0.4009 0.2711; 0.1082 0.0096 0.2488; 0.8054 0.9010 0.2485; 0.3392 0.3328 0.2431; 0.5231 0.7557 0.2201", "Hf": "0.3262 0.3165 0.7275; 0.3293 0.7890 0.7204; 0.0081 0.9936 0.6361; 0.9922 0.4819 0.6346; 0.6690 0.6725 0.5468; 0.6558 0.1614 0.5428; 0.3279 0.3555 0.4560; 0.3178 0.8416 0.4533; 0.9909 0.0439 0.3696; 0.9756 0.5291 0.3619; 0.6568 0.7283 0.2726", "Zr": "0.8187 0.3351 0.7208; 0.8151 0.8650 0.7194; 0.4877 0.5303 0.6309; 0.4744 0.0231 0.6272; 0.1444 0.2175 0.5405; 0.1354 0.7046 0.5378; 0.8049 0.8978 0.4508; 0.7921 0.3912 0.4473; 0.4556 0.5845 0.3589; 0.4598 0.0679 0.3574; 0.6185 0.2187 0.2710; 0.1359 0.2499 0.2707", "Ge": "0.0606 0.8208 0.2786"}}, "notes_on_the_results": {"doubts": ["With the host's own atoms put back, the film with the dopants in the top layer relaxes in PET-MAD to 0.58 eV over the undoped film, so its values probably include a lasting rearrangement of the host or its protons."]}, "run_times": ["a crystal's r²SCAN+rVV10 relaxation in VASP, with steps from PET-MAD, 2 runs (12 atoms): 281 to 473 s each on 16 vCPUs (AMD EPYC, Intel Xeon).", "a search of the faces with the learned potential PET-MAD, 4 runs (72 to 75 atoms): 229 to 532 s each on 16 vCPUs (AMD EPYC, Intel Xeon).", "a film's r²SCAN+rVV10 relaxation in VASP, with steps from PET-MAD, 18 runs (75 atoms): 620 to 2,608 s each on 16 vCPUs (AMD EPYC, Intel Xeon).", "a search of the dopants' sites with the learned potential PET-MAD, 10 runs (75 atoms): 220 to 926 s each on 32 vCPUs (AMD EPYC, Intel Xeon).", "a search of the dopants' sites with the learned potential PET-MAD, 3 runs (75 atoms): 30 to 87 s each on 8 vCPUs (Intel Xeon).", "a film's single points in VASP, in r²SCAN+rVV10, r²SCAN, PBEsol and the LDA, with Bader's charges by critic2, 4 runs (75 atoms): 1,744 to 1,962 s each on 16 vCPUs (AMD EPYC).", "a film's one-shot HSE06 single point in VASP, after one in r²SCAN+rVV10, 4 runs (75 atoms): 1,056 to 1,630 s each on 32 vCPUs (AMD EPYC).", "a crystal's single points in VASP, in r²SCAN+rVV10, r²SCAN, PBEsol and the LDA, with Bader's charges by critic2, 2 runs (6 to 12 atoms): 248 to 253 s each on 8 vCPUs (AMD EPYC).", "a crystal's one-shot HSE06 single point in VASP, after one in r²SCAN+rVV10, 3 runs (6 to 12 atoms): 135 to 269 s each on 8 vCPUs (AMD EPYC).", "a crystal's r²SCAN+rVV10 relaxation in VASP, with steps from PET-MAD (6 atoms): 334 s on 8 vCPUs (AMD EPYC).", "a crystal's single points in VASP, in r²SCAN+rVV10, r²SCAN, PBEsol and the LDA, with Bader's charges by critic2 (12 atoms): 176 s on 16 vCPUs (AMD EPYC)."]}